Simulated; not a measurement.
{"formula": "C6H2Br2N2O", "space_group": "P2_12_12_1", "property": "band gap", "method": {"name": "HSE06, without phonons or spin–orbit coupling, but for the values that name the coupling", "program": "dft", "known_error": ""}, "notes": ["HSE06's band edges were sought on its k-mesh, at points where the ground state's bands lie at or near their edges, and where its own levels pointed to a narrower gap. So a place that symmetry doesn't fix is usually taken from those bands, and is only rough.", "Coordinates of k are in the reciprocal axes of the conventional cell."], "values": {"band_gap_eV": 2.72, "gap_type": "indirect", "valence_top_at": "near k = (0.17, 0, 0)", "conduction_bottom_at": "zone-boundary point k = (0, 0.5, 0.5)", "least_direct_gap_eV": 2.81, "least_direct_gap_at": "zone-boundary point k = (0, 0.5, 0)", "band_gap_with_spin_orbit_eV": 2.7}, "structure": {"cell": {"a": 4.043, "b": 6.537, "c": 26.972}, "sites": [["C", "4a", 0.0907, 0.1907, 0.1439], ["C", "4a", 0.0696, 0.0656, 0.3977], ["C", "4a", 0.1272, 0.4286, 0.0743], ["C", "4a", 0.1043, 0.8178, 0.3284], ["C", "4a", 0.2029, 0.2443, 0.0955], ["C", "4a", 0.1889, 0.0091, 0.3495], ["H", "4a", 0.1632, 0.0439, 0.1589], ["H", "4a", 0.1484, 0.8654, 0.5752], ["O", "4a", 0.133, 0.6952, 0.8684], ["N", "4a", 0.1254, 0.8414, 0.8323], ["N", "4a", 0.1803, 0.25, 0.4084], ["Br", "4a", 0.231, 0.2542, 0.766], ["Br", "4a", 0.2654, 0.5067, 0.0107]], "relaxed_in": "r²SCAN+rVV10", "starting_structure": "a measured one from the Crystallography Open Database"}, "ground_state": {"method": "r²SCAN+rVV10", "program": "dft", "energy_above_hull_meV_per_atom": 489, "band_gap_eV": 2.01, "magnetic_order": "none"}, "notes_on_the_results": {"notes": ["The gap with spin–orbit coupling is HSE06's, less the 0.02 eV that the coupling takes from the gap in r²SCAN on this structure."]}, "run_times": {"this_property": ["HSE06 single point with band energies (52 atoms, 18 k-points, bands at 7 k-points): 65 s on 32 vCPUs (Intel Xeon).", "r²SCAN single point (52 atoms, 18 k-points): 49 s on 4 vCPUs (Intel Xeon).", "r²SCAN single point (52 atoms, 56 k-points): 28 s on 16 vCPUs (Intel Xeon).", "r²SCAN single point with band energies, 3 runs (52 atoms, 18 k-points): from 27 s (bands at 23 k-points) to 48 s (bands at 52 k-points) on 16 vCPUs (Intel Xeon), summing to 1.8 min.", "r²SCAN+SOC single point with band energies (52 atoms, 18 k-points, with a search for the band edges over many further k-points): 3.5 min on 16 vCPUs (Intel Xeon).", "Together these used 2.2 vCPU-hours.", "Of these, the runs added for a study of the band edges with spin–orbit coupling (methods run: r²SCAN, r²SCAN+SOC) used 94 vCPU-minutes.", "A calculation may also rest on runs that weren't added for it."]}}